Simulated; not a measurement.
{"formula": "TaRh3", "space_group": "Pm-3m", "property": "electron–phonon coupling and superconductivity", "method": {"name": "Harmonic phonons and their coupling to the electrons by linear response in PBEsol, with spin–orbit coupling, and then the isotropic Eliashberg equations, with an assumed μ* of 0.13, the conventional value (arXiv:cond-mat/9604124), which we take at the phonons' root mean square energy", "program": "dft", "known_error": "In our tests on 11 heavy superconductors it gave 0.4 to 3.4 times the measured transition temperatures, and typically 0.8 times."}, "notes": ["The mesh of phonons stands for a supercell 12 Å wide. The electrons' smearing of 0.4 eV, with which the phonons were calculated, can hide a weak charge-density wave. For the sums over the Fermi surface, the phonons and their coupling were interpolated onto a much denser mesh.", "A transition temperature of zero means that none was found down to 0.1 K.", "It's in PBEsol since the DFT code's linear response in r²SCAN doesn't take spin–orbit coupling."], "caution": "Some of these results are doubtful; see the notes after them.", "structure": {"cell": {"a": 3.864}, "sites": [["Ta", "1a", 0, 0, 0], ["Rh", "3c", 0, 0.5, 0.5]], "relaxed_in": "r²SCAN", "starting_structure": "a measured one from the Crystallography Open Database"}, "values": {"electron_phonon_coupling_lambda": 0.23, "lambda_by_the_element_that_moves": {"Ta": 0.04, "Rh": 0.19}, "three_lowest_branches_share_of_lambda_percent": 16, "most_strongly_coupled_share_of_the_zone_that_gives_half_of_lambda_percent": 44, "superconducting_temperature_K": 0.0, "superconducting_temperature_at_other_mu_star_K": {"0.10": 0, "0.16": 0}, "superconducting_temperature_anisotropic_K": 0.0, "sommerfeld_coefficient_with_phonon_enhancement_mJ_per_K2_per_mol_of_formula_units": 5.7, "states_of_both_spins_at_fermi_level_per_eV_per_atom": 0.49, "plasma_energy_eV": 5.5, "root_mean_square_fermi_speed_1e6_m_per_s": 0.58, "coupling_weighted_logarithmic_mean_phonon_energy_meV": 21, "coupling_weighted_root_mean_square_phonon_energy_meV": 22, "lambda_times_mean_square_phonon_energy_meV2": 110, "phonon_energy_below_which_half_of_lambda_lies_meV": 23, "highest_phonon_energy_meV": 33}, "ground_state": {"method": "r²SCAN", "program": "dft", "energy_above_hull_meV_per_atom": 0, "magnetic_order": "none"}, "notes_on_the_results": {"notes": ["The values aren't for the structure given, but for the one to which it relaxes again in PBEsol without spin–orbit coupling, where its volume is 1.4% smaller.", "With an eighth of the points on the mesh for the Fermi surface, λ comes out within 1%. The full mesh's density of states is within 3% of the converged one. The phonons' own mesh wasn't refined. The phonons were calculated directly at none of the wavevectors that would double the primitive cell, so an instability there could be missed."]}, "run_times": {"this_property": ["PBEsol single point (4 atoms, 256 k-points): 5 s on 4 vCPUs (Intel Xeon Platinum 8488C).", "PBEsol relaxation, 2 runs (4 atoms): 3 s (686 k-points, 5 steps) and 6 s (3,456 k-points, 4 steps) on 4 vCPUs (AMD EPYC 9R45).", "PBEsol+SOC DFPT electron–phonon coupling with its ground state, Boltzmann resistivity and Eliashberg equations (4 atoms, 9×9×9 k-mesh, 3×3×3 q-mesh, 26×26×26 fine k- and q-mesh): 8.3 min on 60 vCPUs (AMD EPYC).", "Together these used 8.3 vCPU-hours."]}}